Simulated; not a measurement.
{"material": "amorphous Hf₅₂Sr₃₉Y₉ oxynitride with 7% N", "nominal_atomic_percent": {"Hf": 20.7, "N": 4.21, "O": 55.98, "Sr": 15.53, "Y": 3.58}, "how_its_cells_were_made": "The learned potential PET-MAD-S 1.6 cooled 6 melts of about 101 atoms (starting temperature 4400 to 4500 K) at 98 to 99 K/ps, with its pressure corrected to DFT's, to 45% of their starting temperature, and then to 300 K in a few ps. VASP, in r²SCAN+rVV10 without spin, then relaxed each glass's atoms and volume at 0 K. Springs kept the hot anions from pairing. So fast a quench leaves more disorder than a real glass has, and the composition may really crystallise or unmix.", "cell": "Number 5 of 6. One cell's values scatter about the glass's.", "atoms_in_the_cell": {"Hf": 20, "N": 4, "O": 55, "Sr": 15, "Y": 4}, "structure": {"method": "A learned potential's quench, last relaxed in r²SCAN+rVV10 by our DFT code.", "cubic_cell_side_angstrom": 11.448, "positions_angstrom": {"Hf": [[7.76, 3.68, 2.27], [3.24, 9.05, 10.84], [0.8, 9.16, 7.86], [1.96, 1.0, 6.85], [1.33, 4.7, 1.8], [0.97, 10.67, 0.96], [6.98, 1.31, 11.39], [10.71, 1.07, 9.38], [2.54, 7.36, 2.21], [0.37, 7.08, 10.22], [4.28, 3.52, 1.71], [9.52, 4.42, 10.94], [7.5, 1.89, 8.26], [1.75, 1.69, 3.97], [3.11, 5.33, 10.6], [1.02, 7.12, 5.23], [7.12, 4.85, 6.95], [6.5, 4.23, 10.17], [8.68, 7.3, 5.62], [7.76, 11.07, 2.63]], "N": [[2.68, 10.94, 0.06], [6.07, 2.17, 9.68], [7.86, 3.31, 0.21], [3.37, 5.4, 2.27]], "O": [[7.93, 8.98, 9.53], [8.44, 0.61, 9.97], [9.23, 3.02, 3.37], [1.07, 8.8, 1.6], [8.22, 1.26, 1.7], [10.44, 7.38, 4.6], [3.8, 1.31, 7.71], [0.76, 3.24, 3.07], [2.93, 0.14, 4.91], [1.51, 8.76, 9.82], [4.85, 9.36, 6.64], [5.48, 5.35, 5.93], [5.98, 11.21, 3.6], [4.95, 4.53, 11.42], [2.37, 10.54, 7.54], [5.72, 5.13, 8.56], [1.78, 6.05, 9.26], [5.15, 1.79, 0.8], [3.97, 8.51, 1.26], [6.88, 0.02, 7.46], [7.84, 5.84, 10.61], [4.11, 7.09, 10.31], [3.46, 2.07, 2.92], [4.78, 9.65, 9.84], [7.68, 6.82, 7.37], [1.59, 6.36, 0.39], [0.36, 1.04, 5.42], [10.92, 10.57, 8.57], [0.65, 9.18, 5.8], [7.28, 7.81, 4.42], [10.93, 7.75, 8.38], [10.54, 5.52, 9.62], [6.77, 2.78, 6.55], [2.44, 3.58, 0.5], [9.17, 9.68, 2.25], [5.88, 3.63, 3.01], [0.61, 5.41, 5.98], [8.62, 0.01, 4.4], [6.76, 10.74, 0.75], [9.46, 1.3, 7.77], [8.62, 5.17, 5.62], [2.74, 7.89, 4.12], [0.82, 0.36, 2.59], [10.14, 7.78, 11.15], [3.05, 3.9, 9.24], [8.11, 3.86, 8.65], [2.52, 2.62, 5.69], [8.09, 5.57, 2.44], [0.85, 6.28, 3.09], [8.96, 9.17, 6.33], [11.05, 0.13, 11.25], [2.25, 7.72, 6.87], [0.93, 1.71, 8.44], [10.73, 4.69, 1.08], [10.53, 2.79, 10.4]], "Sr": [[5.74, 6.08, 3.71], [9.98, 7.28, 2.05], [10.58, 2.02, 1.5], [4.51, 7.16, 7.78], [10.51, 4.82, 4.18], [9.17, 10.02, 11.31], [4.18, 3.64, 7.25], [4.37, 11.2, 1.87], [9.42, 1.9, 5.45], [6.25, 8.09, 11.17], [6.8, 9.94, 5.43], [10.64, 10.2, 4.29], [3.35, 1.8, 10.29], [0.69, 4.3, 8.14], [5.12, 1.77, 4.73]], "Y": [[2.99, 9.52, 5.58], [8.91, 7.09, 9.15], [4.84, 10.92, 8.13], [8.74, 10.38, 8.07]]}}, "density": {"method": "The volume that VASP's r²SCAN+rVV10 gave after the learned potential's quench.", "known_error": "It was 4% from the measured density (root mean square) in 45 oxide glasses and dense films.", "g_per_cm3": 6.84}, "thermal_conductivity": {"method": "Calculated by the harmonic theory of Allen and Feldman, in r²SCAN+rVV10 without spin, by our plane-wave PAW DFT code. That relaxed the cell's atoms again at its volume, to 0.003 eV/Å, and found its force constants by perturbation theory, at 500 eV and Γ. They were interpolated to 4×4×4 wavevectors, with the long-ranged forces of the Born charges. A mode's diffusivity sums its couplings to the others by the heat flux, and we gave that sum's delta function a Gaussian's standard deviation of 0.95 meV, which is four spacings of the lower half of the modes. The modes have Bose–Einstein statistics, and the structure is frozen at every temperature. Anharmonicity, the long free paths of sound waves, any electrons' heat and a film's interfaces are left out.", "known_error": "It usually reads low, and it failed its check on films. For about 55 bulk oxide glasses at room temperature, it gave a median 0.8 of the measured value, and 0.65 to 1.1 for eight in ten. About a quarter of those were measured as diffusivities, which we multiplied by our own heat capacities. For 19 oxide and nitride films the median was 0.8 too, but that range was 0.5 to 1.6, and it predicted the changes between one laboratory's films no better than assuming none. In–Zn and In–Ga–Zn oxides read 0.45 to 0.75, and no oxide of Hf or Zr could be checked. Other temperatures are nearly unchecked, and the cold values can be much lower still, as Si₃N₄'s was at 100 K.", "at_300_k_w_per_m_k": 0.672, "along_x_y_and_z_at_300_k_w_per_m_k": [0.656, 0.7, 0.659], "by_temperature_w_per_m_k": {"100 K": 0.377, "150 K": 0.494, "200 K": 0.576, "250 K": 0.632, "300 K": 0.672, "400 K": 0.72, "500 K": 0.746, "600 K": 0.761}}, "dielectric_response": {"method": "Perturbation theory in r²SCAN+rVV10 by our DFT code, on a shifted 2×2×2 mesh, with the ions' part from the harmonic modes at Γ. One soft mode can dominate that part in a cell.", "known_error": "These weren't themselves checked against measurements. In 356 oxide cells both constants were a median 2% above those of a method in VASP, whose static constant erred by about 25% against measured oxides. That one was 1.6 to 1.8 times too high for five of nine films with much La or Zr, and only 0.4 to 0.6 of the four highest measured constants, those of Nb₂O₅, SrTa₂O₆, LaLuO₃ and a bismuth borate.", "electronic_dielectric_constant": 3.82, "static_dielectric_constant": 16.6, "mean_born_charges_e": {"Hf": 4.51, "N": -2.84, "O": -2.39, "Sr": 2.54, "Y": 3.64}}, "run_times": ["r²SCAN+rVV10 relaxation, perturbation theory with a field and Allen–Feldman sums in our DFT code (98 atoms): 884 s on 16 vCPUs (AMD EPYC)."]}